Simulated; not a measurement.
{"material": "amorphous SiO₂/largely crystalline HfO₂ with an oxide layer of 75% W and 25% Sr", "family": "dipole layers between amorphous silica and largely crystalline hafnia", "design": {"dopant": "W", "codopant": "Sr", "share": 25}, "added_cations_1e14_per_cm2": {"Sr": 1.81, "W": 5.44}, "method": "Learned potentials made this structure. NEP89 quenched the two films, and PET-MAD relaxed them, and then, with every mass set to 25 u, melted the middle of the stack at 5000 K, held it at 3200 K for 4.5 ps, cooled it to 1400 K in 9 ps and then to 100 K, and relaxed it. r²SCAN at 500 eV (PAW, Γ point, dipole correction) then relaxed it for up to 12 steps, towards 0.12 eV/Å. Atoms tagged 0 stayed where the potentials put them, and those tagged 2 moved as one body. The undoped stacks' and crystalline oxides' values were calculated beforehand in the DFT code, with the same PAW files. A threshold shift is the vacuum step of a blank, which is the same stack with a layer of HfO₂, less this stack's.", "check_against_measurements": "This method missed its check: for six elements, differences between mean shifts were 0.32 V off, where 0.25 was allowed and predicting no change gives 0.44. That supports a large change's direction, and not its size. The other quantities are unchecked. Measured with Sr alone, in other stacks: the most negative of five caps of unknown dose (Kirsch et al., Applied Physics Letters, 2008), whose shifts were 0.25 to 0.6 V in size (Sivasubramani et al., VLSI Symposium 2007). No measured shift was compared for W.", "limits": "There is no silicon channel, gate metal or fixed charge, and the layer was put at the interface by hand. The potentials have no explicit long-range electrostatics. PET-MAD's energies favour large dipoles more than r²SCAN's do, so it probably exaggerates differences between layers. The slab's free faces can set its gap. The melt's height is fixed by an assumed volume for each oxide, which the added thickness mostly repeats.", "note": "This is one small glass. Its step scatters from glass to glass by 0.6 to 1.2 V, depending on the layer, so only the mean of many is a prediction. A state's shares are as the DFT code divides it among the atoms, and another division would give other shares.", "zero_of_the_shifts": "The blank only adds HfO₂ to HfO₂, which should shift nothing, yet its vacuum step lies 0.26 ± 0.05 V from that of the stack with no layer, for an unknown cause. So the zero of these shifts is unsure by about that much, and those from the blank were mostly more negative than the measured ones.", "threshold_shift_of_all_cells_V": {"mean": -0.501, "standard_error": 0.077, "cells": 128, "mean_from_the_stack_with_no_layer": -0.236}, "r2SCAN": {"vacuum_step_hafnia_less_silica_eV": -2.064, "slab_gap_eV": 1.834, "highest_filled_state_shares": {"Si": 0.03, "O": 0.97, "Hf": 0.0, "W": 0.01, "Sr": 0.0}, "lowest_empty_state_shares": {"Si": 0.02, "O": 0.38, "Hf": 0.02, "W": 0.58, "Sr": 0.0}, "threshold_shift_V": -0.078, "largest_force_left_eV_per_angstrom": 1.471, "dopants": {"Sr": {"effective_coordination_number": 5.5, "oxygen_bond_angstrom": 2.49, "share_of_its_oxygens_on_Si": 0.25, "share_of_its_oxygens_on_Hf": 0.33}, "W": {"effective_coordination_number": 4.84, "oxygen_bond_angstrom": 1.849, "share_of_its_oxygens_on_Si": 0.43, "share_of_its_oxygens_on_Hf": 0.25}}, "Si_O_Si_bridges": 40, "oxygens_on_one_Si": 16, "O_O_bonds": 0}, "structure_from_the_learned_potentials": {"cell_angstrom": [10.5, 10.5, 30.0], "elements": "Si Si O O O Si O Si Si O O Si O O Si O O O O O O Si O O Si Si Si Si O O O Si O O O O Si O Si O O O O O Si O O O Si O O Si O Si O O Si O O O Si O Si O O O O O Si O Si O Hf O Hf O O O O O O O O O Hf Hf Hf Hf O O O O O O O Hf Hf Hf O O O O O Hf Hf O O O O Hf O Hf O O O Hf O Hf Hf O Hf O O Hf O O O O Hf Hf Hf O Hf O O O O O Hf O Hf O O O O W O O O O O Sr W O W O O O O O W O W O O W O Sr O O O O", "tags": "1101001110111000010010110100001001100010000000110111110001011111001110111111111111212121212221121122212222212222121221221212122121211121211112221111111111111111111111111111", "positions_angstrom": [[0.321, 3.05, 16.765], [5.839, 7.609, 9.366], [6.332, 1.3, 5.023], [6.086, 4.306, 13.76], [5.314, 8.679, 8.23], [4.929, 1.329, 5.877], [4.229, 4.17, 11.846], [8.325, 3.748, 10.416], [8.967, 7.848, 13.381], [9.841, 3.925, 6.75], [6.888, 3.588, 11.206], [8.721, 10.118, 12.954], [1.816, 2.788, 17.332], [1.359, 10.039, 5.27], [8.41, 9.022, 7.217], [3.289, 8.158, 5.45], [5.456, 6.79, 6.246], [9.056, 5.016, 11.111], [3.045, 9.826, 7.463], [9.927, 9.384, 6.788], [4.571, 6.71, 9.84], [8.284, 3.799, 7.212], [1.305, 0.994, 10.347], [10.042, 9.166, 13.204], [10.483, 0.13, 5.915], [7.527, 6.656, 17.309], [7.74, 1.018, 5.797], [6.879, 6.454, 6.941], [4.402, 2.863, 5.957], [0.426, 1.409, 6.785], [9.94, 8.324, 10.183], [3.821, 6.833, 6.229], [3.861, 0.31, 5.186], [5.067, 2.387, 15.203], [8.132, 0.605, 16.089], [8.003, 7.577, 6.612], [0.567, 2.962, 7.176], [3.082, 6.84, 7.707], [0.504, 2.435, 10.31], [7.867, 2.301, 6.784], [8.279, 9.181, 8.809], [9.19, 0.723, 5.044], [6.716, 6.516, 8.56], [3.444, 5.372, 5.602], [4.472, 10.071, 8.236], [1.948, 3.514, 6.602], [8.759, 1.106, 13.626], [3.926, 10.455, 9.727], [2.856, 9.693, 5.832], [9.43, 10.464, 21.004], [9.422, 2.524, 10.724], [3.56, 5.845, 8.904], [6.69, 8.318, 10.505], [8.795, 1.776, 15.088], [8.104, 3.951, 8.804], [0.556, 2.949, 8.794], [3.469, 4.04, 6.552], [0.134, 5.964, 9.08], [7.447, 10.14, 6.579], [7.763, 9.012, 13.755], [5.707, 3.592, 12.338], [2.645, 2.664, 14.017], [2.962, 3.828, 10.864], [3.442, 2.46, 10.116], [3.98, 4.497, 8.057], [5.157, 0.792, 7.41], [0.944, 6.406, 11.773], [8.357, 10.18, 11.374], [2.942, 0.958, 10.522], [7.414, 4.981, 6.516], [8.318, 8.806, 10.448], [9.399, 6.617, 14.249], [7.548, 6.245, 20.785], [0.731, 7.542, 19.204], [7.628, 0.981, 20.909], [2.289, 5.162, 20.817], [0.829, 10.184, 19.335], [5.896, 5.144, 21.125], [7.739, 9.794, 19.179], [3.946, 10.159, 19.222], [4.264, 4.818, 19.297], [9.295, 2.421, 21.35], [2.369, 9.456, 24.968], [5.97, 7.729, 21.196], [2.367, 2.772, 23.443], [2.423, 3.717, 19.262], [5.866, 8.021, 23.448], [9.678, 9.057, 19.583], [4.117, 6.618, 22.963], [5.805, 2.446, 21.267], [9.368, 9.452, 24.973], [7.616, 9.14, 23.156], [2.366, 1.396, 24.915], [9.298, 7.709, 21.085], [9.436, 9.224, 17.558], [4.119, 0.107, 24.54], [2.411, 8.95, 19.803], [9.261, 3.55, 19.622], [2.367, 6.646, 24.918], [0.617, 9.14, 23.153], [0.62, 6.619, 22.962], [7.407, 8.057, 16.376], [0.617, 3.89, 23.15], [5.867, 2.773, 23.443], [7.618, 0.106, 24.541], [2.365, 4.205, 24.969], [7.615, 6.62, 22.962], [7.591, 2.224, 19.409], [4.116, 1.369, 22.959], [7.618, 5.356, 24.542], [0.62, 1.368, 22.957], [9.367, 2.772, 23.443], [9.346, 5.167, 21.082], [5.868, 4.201, 24.972], [5.857, 10.41, 20.894], [4.117, 5.356, 24.544], [7.618, 1.368, 22.958], [5.664, 8.942, 19.493], [0.618, 5.356, 24.541], [9.368, 6.643, 24.916], [0.73, 1.134, 20.918], [4.118, 3.89, 23.155], [2.292, 7.673, 21.345], [9.367, 8.022, 23.447], [1.292, 7.354, 16.552], [4.12, 9.142, 23.152], [9.367, 1.392, 24.911], [2.48, 6.073, 14.568], [2.368, 8.023, 23.446], [4.085, 1.118, 20.859], [0.618, 0.107, 24.539], [4.034, 7.652, 19.411], [4.124, 6.192, 20.82], [0.68, 2.627, 19.671], [5.867, 9.45, 24.977], [2.426, 10.394, 21.244], [9.368, 4.203, 24.97], [2.495, 2.472, 21.297], [5.905, 3.628, 19.538], [5.972, 9.953, 17.575], [0.564, 6.238, 20.868], [5.868, 1.39, 24.91], [7.618, 3.89, 23.153], [5.864, 6.641, 24.918], [4.028, 2.342, 19.221], [6.112, 3.814, 15.681], [9.546, 2.963, 17.713], [3.758, 0.183, 14.829], [7.818, 3.034, 15.274], [0.37, 5.019, 19.07], [1.414, 3.397, 11.368], [4.04, 1.131, 17.074], [3.249, 6.179, 16.13], [5.406, 2.015, 12.706], [3.846, 1.473, 13.653], [8.562, 7.454, 11.817], [4.12, 7.645, 16.351], [6.974, 7.23, 18.775], [4.516, 4.902, 15.931], [0.306, 4.696, 16.268], [10.137, 6.534, 10.62], [10.338, 2.21, 15.42], [0.458, 6.121, 17.464], [5.96, 3.21, 17.415], [2.354, 5.458, 17.714], [7.732, 9.684, 17.131], [9.152, 6.52, 17.557], [0.487, 4.941, 13.608], [2.623, 5.133, 9.999], [6.971, 5.449, 16.449], [7.604, 4.789, 19.285], [3.176, 0.662, 12.116]]}, "structure_after_r2SCAN": {"cell_angstrom": [10.5, 10.5, 30.0], "elements": "Si Si O O O Si O Si Si O O Si O O Si O O O O O O Si O O Si Si Si Si O O O Si O O O O Si O Si O O O O O Si O O O Si O O Si O Si O O Si O O O Si O Si O O O O O Si O Si O Hf O Hf O O O O O O O O O Hf Hf Hf Hf O O O O O O O Hf Hf Hf O O O O O Hf Hf O O O O Hf O Hf O O O Hf O Hf Hf O Hf O O Hf O O O O Hf Hf Hf O Hf O O O O O Hf O Hf O O O O W O O O O O Sr W O W O O O O O W O W O O W O Sr O O O O", "tags": "1101001110111000010010110100001001100010000000110111110001011111001110111111111111212121212221121122212222212222121221221212122121211121211112221111111111111111111111111111", "positions_angstrom": [[0.8, 2.528, 16.466], [5.812, 7.572, 9.358], [6.332, 1.3, 5.023], [6.203, 3.943, 13.617], [5.314, 8.679, 8.23], [4.929, 1.329, 5.877], [4.244, 3.958, 11.756], [8.284, 3.521, 10.372], [9.488, 7.493, 13.69], [9.841, 3.925, 6.75], [6.819, 3.261, 11.032], [9.063, 9.75, 13.066], [2.274, 2.257, 17.06], [1.359, 10.039, 5.27], [8.41, 9.022, 7.217], [3.289, 8.158, 5.45], [5.456, 6.79, 6.246], [8.886, 4.771, 11.202], [3.045, 9.826, 7.463], [9.927, 9.384, 6.788], [4.543, 6.702, 9.844], [8.284, 3.799, 7.212], [1.277, 0.873, 10.216], [10.407, 8.835, 13.183], [10.483, 0.13, 5.915], [8.062, 5.991, 17.096], [7.74, 1.018, 5.797], [6.879, 6.454, 6.941], [4.402, 2.863, 5.957], [0.426, 1.409, 6.785], [9.661, 7.978, 10.297], [3.821, 6.833, 6.229], [3.861, 0.31, 5.186], [5.212, 2.002, 15.005], [8.575, 0.359, 15.941], [8.003, 7.577, 6.612], [0.567, 2.962, 7.176], [3.082, 6.84, 7.707], [0.5, 2.323, 10.262], [7.867, 2.301, 6.784], [8.279, 9.181, 8.809], [9.19, 0.723, 5.044], [6.716, 6.516, 8.56], [3.444, 5.372, 5.602], [4.472, 10.071, 8.236], [1.948, 3.514, 6.602], [9.147, 0.791, 13.46], [3.95, 10.377, 9.744], [2.856, 9.693, 5.832], [9.88, 9.59, 20.496], [9.408, 2.332, 10.625], [3.538, 5.826, 8.904], [6.744, 8.115, 10.56], [9.18, 1.475, 14.909], [8.104, 3.951, 8.804], [0.556, 2.949, 8.794], [3.469, 4.04, 6.552], [0.032, 5.729, 9.27], [7.447, 10.14, 6.579], [8.372, 8.802, 14.42], [5.704, 3.278, 12.211], [2.761, 2.661, 14.028], [2.981, 3.706, 10.741], [3.395, 2.366, 9.926], [3.98, 4.497, 8.057], [5.157, 0.792, 7.41], [0.918, 6.206, 11.824], [8.366, 9.833, 11.591], [2.907, 0.895, 10.455], [7.414, 4.981, 6.516], [8.244, 8.741, 10.374], [10.108, 6.397, 14.631], [8.021, 5.458, 20.44], [1.273, 6.8, 18.868], [8.121, 0.126, 20.514], [2.745, 4.357, 20.516], [1.327, 9.367, 18.942], [6.377, 4.314, 20.806], [8.194, 8.905, 18.63], [4.444, 9.354, 18.84], [4.722, 3.993, 19.013], [9.788, 1.533, 21.006], [2.841, 8.571, 24.608], [6.427, 6.905, 20.859], [2.839, 1.887, 23.082], [2.91, 2.897, 19.009], [6.339, 7.136, 23.088], [10.122, 8.24, 19.027], [4.589, 5.733, 22.602], [6.272, 1.588, 20.925], [9.841, 8.568, 24.613], [8.089, 8.255, 22.795], [2.839, 0.511, 24.555], [9.776, 6.881, 20.643], [9.944, 8.755, 16.993], [4.591, -0.778, 24.18], [2.906, 8.165, 19.477], [9.738, 2.767, 19.312], [2.84, 5.762, 24.558], [1.09, 8.255, 22.792], [1.092, 5.734, 22.601], [7.849, 7.292, 16.146], [1.089, 3.005, 22.79], [6.34, 1.888, 23.082], [8.091, -0.779, 24.181], [2.837, 3.32, 24.609], [8.088, 5.735, 22.602], [8.081, 1.433, 19.077], [4.588, 0.484, 22.598], [8.09, 4.471, 24.181], [1.092, 0.483, 22.597], [9.84, 1.887, 23.082], [9.851, 4.325, 20.781], [6.341, 3.316, 24.611], [6.37, 9.562, 20.462], [4.589, 4.471, 24.183], [8.091, 0.483, 22.598], [6.18, 8.155, 19.014], [1.09, 4.471, 24.18], [9.84, 5.758, 24.555], [1.165, 0.275, 20.528], [4.59, 3.005, 22.794], [2.762, 6.856, 21.005], [9.84, 7.137, 23.086], [1.858, 6.802, 16.259], [4.593, 8.258, 22.791], [9.84, 0.507, 24.551], [3.303, 5.864, 14.344], [2.841, 7.138, 23.085], [4.588, 0.279, 20.484], [1.091, -0.778, 24.178], [4.511, 6.852, 19.091], [4.615, 5.392, 20.473], [1.13, 1.798, 19.324], [6.339, 8.565, 24.616], [2.908, 9.586, 20.893], [9.84, 3.318, 24.609], [2.971, 1.646, 20.912], [6.393, 2.841, 19.238], [6.51, 9.31, 17.069], [1.018, 5.437, 20.52], [6.341, 0.505, 24.55], [8.09, 3.005, 22.792], [6.337, 5.756, 24.557], [4.511, 1.522, 18.881], [6.439, 3.354, 15.488], [10.004, 2.373, 17.382], [3.58, -0.023, 14.66], [8.122, 2.685, 14.931], [0.863, 4.283, 18.723], [1.45, 3.265, 11.313], [4.679, 0.319, 16.748], [3.787, 5.9, 16.008], [5.367, 1.723, 12.525], [3.841, 1.362, 13.625], [8.687, 7.075, 12.364], [4.643, 7.364, 16.373], [7.316, 6.354, 18.525], [5.058, 4.587, 15.988], [0.756, 4.189, 16.056], [9.997, 6.236, 10.818], [10.766, 1.848, 15.078], [0.998, 5.579, 17.246], [6.398, 2.541, 17.123], [2.856, 4.973, 17.498], [8.245, 9.086, 16.459], [9.661, 6.057, 17.543], [1.123, 4.733, 13.602], [2.62, 5.093, 10.005], [7.556, 4.762, 16.238], [8.093, 3.994, 18.987], [3.035, 0.708, 12.06]]}, "run_times": ["melt and quench of 2 cells with the learned potential PET-MAD, 64 runs (172 atoms): 2,326 to 5,954 s each on 4 vCPUs (AMD EPYC, Intel Xeon).", "r²SCAN relaxation, 128 runs (172 atoms): 147 to 1,812 s each on 16 vCPUs (AMD EPYC, Intel Xeon).", "HSE06 single point, 4 runs (172 atoms): 486 to 867 s each on 16 vCPUs (AMD EPYC, Intel Xeon)."]}